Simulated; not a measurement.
{"material": "ZrO2, as a (111) film at +1% biaxial strain", "wanted": "its permittivity, stiffness and piezoelectric constants", "series": ["Fluorite oxides, in a cell of 32 formula units, as a (111) film at +1% strain: the host changes", "ZrO2, in a cell of 32 formula units, as a film at +1% strain: the film's plane changes", "ZrO2, in a cell of 32 formula units, as a (111) film: the strain changes"], "method": "Plane-wave PAW DFT in our DFT code, at 0 K, in a neutral periodic cell of 32 formula units, Zr32O64, with a smooth cutoff centred at 570 eV (510 in HSE06). Structures were searched with the learned potential PET-MAD, and relaxed on the forces of r²SCAN+rVV10. The film is a bulk cell with no surfaces, whose plane is held at this strain from the same composition's stress-free polar phase (positive is tensile). It can stretch and shear out of that plane. The other phases are clamped to that plane, each in the lowest of the orientations that fit it best. One that wasn't found may last in an orientation that fits less well. Values in r²SCAN, PBEsol and LDA are each relaxed again in that functional, on its own lattice. Gaps are between the last filled and the first empty level on four k-points that include Γ, after a search for lower electronic states, and HSE06's are on the r²SCAN+rVV10 structures. Optical permittivities and Born charges are by perturbation theory, on k-points that our DFT code refines. The ions' harmonic response, the stiffness and the Berry phases are by finite differences on the k-point (¼, ¼, ¼).", "definitions": "Permittivities are relative and at fixed strain, stiffnesses are at fixed field, and piezoelectric constants are the proper ones. All are those of one domain, with no part from moving walls, hopping defects or a change of phase. Axes 1, 2 and 3 are x, y and z, which lie along or near each cell's a, b and c. In the polar phase a is the long axis, and c points along the polarisation as counted from the fluorite structure. The tetragonal phase has a cell like the fluorite's, and its fourfold axis is that of its largest shift, which is usually a. d33f is along the normal of the film, with the plane across it clamped. A mean is a third of the trace. Stiffnesses are the slopes of the stress in the strained state, and C13 is that of σ3. The effective polar frequency is that at which one vibration with all the Born charges' strength would give the ions' part of the permittivity. The shifts are means along axis 3, for a field or a strain along it, and linearity is tested only there. Coordinations are Hoppe's effective ones.", "known_errors": ["Mean errors of r²SCAN+rVV10 against measurements at room temperature, with marks that were set beforehand: monoclinic and polar fluorites' static permittivity, 17% on 4 values (mark 25%); bulk yttria-stabilised zirconia's static permittivity, 21% on 4 values (mark 20%) and 44% on 1 change with doping, which misses; doped tetragonal and cubic films' static permittivity, 41% on 6 values (mark 25%), which misses; yttria-stabilised zirconia's optical permittivity, 9% on 1 value (mark 10%).", "For HfO2 and its alloys alone, the sizes were off by these amounts: static permittivity −31 to +145% (8 values).", "For ZrO2 and its alloys alone, the sizes were off by these amounts: static permittivity −11 to +27% (6 values); optical permittivity +9% (1 value).", "Laboratories differ by up to about half on these permittivities. Stiffnesses, piezoelectric constants, strained films and uncompensated vacancies weren't checked against measurements.", "Against denser k-meshes, in one or two doped cells, the semilocal permittivities, stiffnesses and e33 moved by 0.2% at most, and the shears' e by under 2%, but the one k-point splits tetragonal HfO2's two equal principal values by up to 6%.", "In 16 polar cells VASP, along our DFT code's patterns of shifts, differed on average by 2.9% in the ions' part of ε33, 3.7% in e33 and 0.6% in C33.", "In 3 doped hafnias, the standard deviation between two or three quasi-random arrangements was 0 to 2% in the monoclinic phase's mean static permittivity, 1 to 5% in the polar one's, 18 to 39% in the tetragonal one's and 7 to 43% in e33.", "In 5 doped zirconias, the standard deviation between two or three quasi-random arrangements was 0 to 1% in the monoclinic phase's mean static permittivity, 1 to 10% in the polar one's, 2 to 7% in the tetragonal one's and 3 to 32% in e33."], "phases": {"polar orthorhombic (Pca2₁)": {"mean_static_permittivity": {"r²SCAN+rVV10": 26.1, "r²SCAN": 27.0, "PBEsol": 27.5, "LDA": 25.5}, "static_permittivity_normal_to_the_film": {"r²SCAN+rVV10": 25.5, "r²SCAN": 26.4, "PBEsol": 26.9, "LDA": 25.0}, "static_permittivity_11_22_33": {"r²SCAN+rVV10": [22.0, 28.3, 28.1], "r²SCAN": [22.4, 29.6, 29.2], "PBEsol": [23.3, 30.4, 28.9], "LDA": [21.9, 28.0, 26.6]}, "mean_optical_permittivity": {"r²SCAN+rVV10": 5.06, "r²SCAN": 5.04, "PBEsol": 5.52, "LDA": 5.5}, "e33_C_per_m2": {"r²SCAN+rVV10": -1.57, "r²SCAN": -1.44, "PBEsol": -1.48, "LDA": -1.64}, "e31_C_per_m2": {"r²SCAN+rVV10": -2.03, "r²SCAN": -2.37, "PBEsol": -1.9, "LDA": -1.43}, "e32_C_per_m2": {"r²SCAN+rVV10": -1.96, "r²SCAN": -1.98, "PBEsol": -1.85, "LDA": -1.73}, "e15_C_per_m2": {"r²SCAN+rVV10": -0.32, "r²SCAN": -0.39, "PBEsol": -0.32, "LDA": -0.23}, "e24_C_per_m2": {"r²SCAN+rVV10": 0.74, "r²SCAN": 0.74, "PBEsol": 0.79, "LDA": 0.79}, "d33f_pm_per_V": {"r²SCAN+rVV10": -1.84, "r²SCAN": -2.01, "PBEsol": -1.63, "LDA": -1.31}, "C11_C22_C33_GPa": {"r²SCAN+rVV10": [346, 381, 373], "r²SCAN": [318, 379, 376], "PBEsol": [337, 369, 361], "LDA": [379, 388, 373]}, "C23_C13_C12_GPa": {"r²SCAN+rVV10": [121, 97, 129], "r²SCAN": [120, 88, 116], "PBEsol": [120, 100, 129], "LDA": [128, 118, 151]}, "C44_C55_C66_GPa": {"r²SCAN+rVV10": [85, 82, 119], "r²SCAN": [83, 75, 113], "PBEsol": [79, 77, 114], "LDA": [85, 87, 124]}, "gap_eV": {"r²SCAN+rVV10": 4.38, "r²SCAN": 4.39, "PBEsol": 3.85, "LDA": 3.87, "HSE06": 5.5}, "lattice_constants_A": {"r²SCAN+rVV10": [5.296, 5.08, 5.099], "r²SCAN": [5.312, 5.091, 5.113], "PBEsol": [5.281, 5.07, 5.086], "LDA": [5.237, 5.035, 5.046]}, "what_explains_them_in_r²SCAN+rVV10": {"angles_deg": [90.7, 90.7, 90.7], "volume_per_cation_site_A3": 34.29, "density_g_per_cm3": 5.968, "by_element": {"Zr": {"coordination": 6.7, "bond_A": 2.152, "bader_charge_e": 2.69, "mean_born_charge_e": 5.38, "shift_against_O_pm_per_MV_per_cm": 0.94, "shift_against_O_pm_per_percent_of_strain": -1.16}, "O": {"coordination": 3.4, "bond_A": 2.151, "bader_charge_e": -1.35, "mean_born_charge_e": -2.69}}, "mean_stress_in_the_plane_GPa": 3.4, "anions'_mean_polar_shift_A": 0.278, "effective_polar_frequency_per_cm": 297, "ions'_part_of_the_permittivity_33": {"linear": 23.1, "between fields of ±1 MV/cm": 23.1}, "with_the_ions_clamped": {"e33_C_per_m2": 0.66, "C33_GPa": 415}, "ions'_part_of_e33_C_per_m2": {"linear": -2.23, "between strains of ±0.5%": -2.23}}, "second_code": {"method": "VASP 6.6.1, in r²SCAN+rVV10 at 600 eV on a shifted 2×2×2 k-mesh, from its own forces, stresses and Berry phases at our DFT code's structure, with the ions free only along our DFT code's patterns of shifts", "ions'_part_of_the_permittivity_33": {"our DFT code": 23.09, "VASP": 23.07}, "e33_C_per_m2": {"our DFT code": -1.57, "VASP": -1.62}, "C33_GPa": {"our DFT code": 373, "VASP": 372}}}, "tetragonal (P4₂/nmc)": {"orientation": "It has its fourfold axis at about 55° to the film's normal.", "mean_static_permittivity": {"r²SCAN+rVV10": 53.3, "r²SCAN": 64.1, "PBEsol": 56.5, "LDA": 43.4}, "static_permittivity_normal_to_the_film": {"r²SCAN+rVV10": 40.4, "r²SCAN": 43.6, "PBEsol": 42.4, "LDA": 35.8}, "static_permittivity's_principal_values": {"r²SCAN+rVV10": [17.8, 54.2, 87.8], "r²SCAN": [17.7, 58.8, 115.7], "PBEsol": [19.0, 57.3, 93.1], "LDA": [19.5, 47.7, 63.0]}, "mean_optical_permittivity": {"r²SCAN+rVV10": 5.09, "r²SCAN": 5.06, "PBEsol": 5.56, "LDA": 5.57}, "gap_eV": {"r²SCAN+rVV10": 4.59, "r²SCAN": 4.59, "PBEsol": 4.01, "LDA": 4.0, "HSE06": 5.7}, "lattice_constants_A": {"r²SCAN+rVV10": [5.229, 5.096, 5.097], "r²SCAN": [5.25, 5.107, 5.108], "PBEsol": [5.209, 5.084, 5.085], "LDA": [5.15, 5.048, 5.05]}, "share_of_Hf_and_Zr_with_eight_bonds_of_those_that_vacancies_allow": {"r²SCAN+rVV10": 1.0, "r²SCAN": 1.0, "PBEsol": 1.0, "LDA": 1.0}, "what_explains_them_in_r²SCAN+rVV10": {"angles_deg": [90.6, 91.5, 91.2], "volume_per_cation_site_A3": 33.94, "density_g_per_cm3": 6.029, "by_element": {"Zr": {"coordination": 6.5, "bond_A": 2.153, "bader_charge_e": 2.7, "mean_born_charge_e": 5.43, "shift_against_O_pm_per_MV_per_cm": 2.68}, "O": {"coordination": 3.2, "bond_A": 2.153, "bader_charge_e": -1.35, "mean_born_charge_e": -2.71}}, "mean_stress_in_the_plane_GPa": 2.4, "anions'_mean_tetragonal_shift_along_a_b_c_A": [0.28, 0.0, 0.0], "effective_polar_frequency_per_cm": 198, "ions'_part_of_the_permittivity_33": {"linear": 66.3, "between fields of ±1 MV/cm": 66.0}}}, "monoclinic (P2₁/c)": {"orientation": "It has its long axis (when stress-free) at about 55° to the film's normal, its twofold axis at about 55° to the film's normal and the normal within its obtuse angle.", "mean_static_permittivity": {"r²SCAN+rVV10": 21.3, "r²SCAN": 21.6, "PBEsol": 22.1, "LDA": 20.8}, "static_permittivity_normal_to_the_film": {"r²SCAN+rVV10": 22.5, "r²SCAN": 22.8, "PBEsol": 23.1, "LDA": 21.7}, "static_permittivity's_principal_values": {"r²SCAN+rVV10": [18.9, 21.8, 23.2], "r²SCAN": [18.7, 22.6, 23.7], "PBEsol": [19.0, 22.9, 24.3], "LDA": [18.4, 21.2, 22.8]}, "mean_optical_permittivity": {"r²SCAN+rVV10": 5.07, "r²SCAN": 5.04, "PBEsol": 5.51, "LDA": 5.5}, "gap_eV": {"r²SCAN+rVV10": 4.45, "r²SCAN": 4.44, "PBEsol": 3.87, "LDA": 3.89, "HSE06": 5.55}, "lattice_constants_A": {"r²SCAN+rVV10": [5.102, 5.319, 4.953], "r²SCAN": [5.121, 5.33, 4.964], "PBEsol": [5.089, 5.312, 4.936], "LDA": [5.041, 5.276, 4.902]}, "what_explains_them_in_r²SCAN+rVV10": {"angles_deg": [89.6, 94.7, 90.2], "volume_per_cation_site_A3": 33.49, "density_g_per_cm3": 6.11, "by_element": {"Zr": {"coordination": 6.7, "bond_A": 2.136, "bader_charge_e": 2.68, "mean_born_charge_e": 5.32, "shift_against_O_pm_per_MV_per_cm": 0.6}, "O": {"coordination": 3.4, "bond_A": 2.132, "bader_charge_e": -1.34, "mean_born_charge_e": -2.66}}, "mean_stress_in_the_plane_GPa": -4.8, "effective_polar_frequency_per_cm": 342, "ions'_part_of_the_permittivity_33": {"linear": 17.3, "between fields of ±1 MV/cm": 17.3}}}}, "changes": {"from": "ZrO2, as a (111) film at 0% biaxial strain", "the polar phase's static permittivity normal to the film": {"r²SCAN+rVV10": 0.4, "r²SCAN": 0.5, "PBEsol": 0.5, "LDA": 0.4, "methods_agree_on_the_sign": "yes"}, "the polar phase's e33, in C/m²": {"r²SCAN+rVV10": 0.1, "r²SCAN": 0.05, "PBEsol": 0.09, "LDA": 0.14, "methods_agree_on_the_sign": "yes"}, "the polar phase's d33 with its plane clamped, in pm/V": {"r²SCAN+rVV10": 0.52, "r²SCAN": 0.53, "PBEsol": 0.56, "LDA": 0.58, "methods_agree_on_the_sign": "yes"}, "the tetragonal phase's static permittivity normal to the film, with its fourfold axis at about 55° to the film's normal": {"r²SCAN+rVV10": -10.5, "r²SCAN": -15.6, "PBEsol": -10.9, "LDA": -5.1, "methods_agree_on_the_sign": "yes"}}, "r²SCAN+rVV10_structure_of_the_polar_phase": {"cell_A": [[10.591, -0.063, -0.07], [-0.056, 10.16, -0.07], [-0.056, -0.063, 10.198]], "fractional_positions": {"Zr": "0.9846 0.9909 0.0003; 0.9846 0.9909 0.5003; 0.0149 0.7583 0.7492; 0.0149 0.7583 0.2492; 0.9846 0.4909 0.0003; 0.9846 0.4909 0.5003; 0.0149 0.2583 0.7492; 0.0149 0.2583 0.2492; 0.7656 0.9927 0.7505; 0.7656 0.9927 0.2505; 0.7349 0.7581 0.0002; 0.7349 0.7581 0.5002; 0.7656 0.4927 0.7505; 0.7656 0.4927 0.2505; 0.7349 0.2581 0.0002; 0.7349 0.2581 0.5002; 0.4846 0.9909 0.0003; 0.4846 0.9909 0.5003; 0.5149 0.7583 0.7492; 0.5149 0.7583 0.2492; 0.4846 0.4909 0.0003; 0.4846 0.4909 0.5003; 0.5149 0.2583 0.7492; 0.5149 0.2583 0.2492; 0.2656 0.9927 0.7505; 0.2656 0.9927 0.2505; 0.2349 0.7581 0.0002; 0.2349 0.7581 0.5002; 0.2656 0.4927 0.7505; 0.2656 0.4927 0.2505; 0.2349 0.2581 0.0002; 0.2349 0.2581 0.5002", "O": "0.8639 0.8573 0.8742; 0.8852 0.8577 0.6246; 0.8639 0.8573 0.3742; 0.8852 0.8577 0.1246; 0.9336 0.5920 0.8219; 0.8174 0.5917 0.5711; 0.9336 0.5920 0.3219; 0.8174 0.5917 0.0711; 0.8639 0.3573 0.8742; 0.8852 0.3577 0.6246; 0.8639 0.3573 0.3742; 0.8852 0.3577 0.1246; 0.9335 0.0920 0.8219; 0.8174 0.0917 0.5711; 0.9335 0.0920 0.3219; 0.8174 0.0917 0.0711; 0.6144 0.8935 0.8747; 0.6351 0.8936 0.6243; 0.6144 0.8935 0.3747; 0.6351 0.8936 0.1243; 0.6828 0.6592 0.8203; 0.5677 0.6593 0.5708; 0.6828 0.6592 0.3203; 0.5677 0.6593 0.0708; 0.6144 0.3935 0.8747; 0.6351 0.3936 0.6243; 0.6144 0.3935 0.3747; 0.6351 0.3936 0.1243; 0.6828 0.1592 0.8203; 0.5677 0.1593 0.5708; 0.6828 0.1592 0.3203; 0.5677 0.1593 0.0708; 0.3639 0.8573 0.8742; 0.3852 0.8577 0.6246; 0.3639 0.8573 0.3742; 0.3852 0.8577 0.1246; 0.4335 0.5920 0.8219; 0.3174 0.5917 0.5711; 0.4336 0.5920 0.3219; 0.3174 0.5917 0.0711; 0.3639 0.3573 0.8742; 0.3852 0.3577 0.6246; 0.3639 0.3573 0.3742; 0.3852 0.3577 0.1246; 0.4335 0.0920 0.8219; 0.3174 0.0917 0.5711; 0.4335 0.0920 0.3219; 0.3174 0.0917 0.0711; 0.1144 0.8935 0.8747; 0.1351 0.8936 0.6243; 0.1144 0.8935 0.3747; 0.1351 0.8936 0.1243; 0.1828 0.6592 0.8203; 0.0677 0.6593 0.5708; 0.1828 0.6592 0.3203; 0.0677 0.6593 0.0708; 0.1144 0.3935 0.8747; 0.1351 0.3936 0.6243; 0.1144 0.3935 0.3747; 0.1351 0.3936 0.1243; 0.1828 0.1592 0.8203; 0.0677 0.1593 0.5708; 0.1828 0.1592 0.3203; 0.0677 0.1593 0.0708"}}, "run_times": ["one phase's search with PET-MAD, and its r²SCAN+rVV10 relaxations in our DFT code, 3 runs (96 atoms): 53 to 91 s each on 4 vCPUs (AMD EPYC).", "one phase's r²SCAN+rVV10 relaxations in our DFT code as a clamped film, with starts and steps from PET-MAD, 3 runs (96 atoms): 76 to 306 s each on 4 vCPUs (AMD EPYC).", "r²SCAN+rVV10 relaxations and responses to fields and strains, for 3 phases, in our DFT code (96 atoms): 3,684 s on 8 vCPUs (AMD EPYC).", "the phases relaxed again in r²SCAN, in our DFT code, with steps from PET-MAD (96 atoms): 238 s on 4 vCPUs (AMD EPYC).", "r²SCAN relaxations and responses to fields and strains, for 3 phases, in our DFT code (96 atoms): 2,136 s on 8 vCPUs (AMD EPYC).", "the phases relaxed again in PBEsol, in our DFT code, with steps from PET-MAD (96 atoms): 182 s on 4 vCPUs (AMD EPYC).", "PBEsol relaxations and responses to fields and strains, for 3 phases, in our DFT code (96 atoms): 2,000 s on 8 vCPUs (AMD EPYC).", "the phases relaxed again in LDA, in our DFT code, with steps from PET-MAD (96 atoms): 142 s on 4 vCPUs (AMD EPYC).", "LDA relaxations and responses to fields and strains, for 3 phases, in our DFT code (96 atoms): 2,030 s on 8 vCPUs (AMD EPYC).", "HSE06 single points in our DFT code, with a search for lower electronic states (96 atoms): 25 s on one H100."]}